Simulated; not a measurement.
{"title": "On β-ZrF₄(100) with one added ZrF₄ unit, one Zr atom takes 1 N₂H₄", "sort": "ligand addition", "process": "A model of a step in thermal atomic layer etching. Materials and reagents are varied systematically, so this pair needn't be a known or workable etch.", "surface": "β-ZrF₄(100) with one added ZrF₄ unit. The reacting atom is the added Zr. As prepared it has 6 F as neighbours, of which 2 F are terminal. But the starting surface here is a rebuilt form that a search found, 0.06 eV below the prepared one in r²SCAN+rVV10, in which the Zr atom has 6 F as neighbours.", "notation": "Each energy is that of its equation's right side less the left, so it's negative where energy is released. What isn't in square brackets is a gas.", "series": [{"series": "On fluorides and fluorinated surfaces, a metal atom takes 1 N₂H₄", "what_changes": "the surface", "here": "β-ZrF₄(100) with one added ZrF₄ unit"}, {"series": "On β-ZrF₄(100) with one added ZrF₄ unit, one Zr atom takes 1 of a neutral base", "what_changes": "the ligand", "here": "N₂H₄"}, {"series": "On β-ZrF₄(100) with one added ZrF₄ unit, one Zr atom takes one N₂H₄ after another", "what_changes": "their number", "here": 1}], "method": {"slab": "The slab was cut from the crystal, at r²SCAN+rVV10's lattice, as a stoichiometric and nonpolar one whose ending the learned potential PET-MAD chose. Both its sides were relaxed in r²SCAN+rVV10 before its lowest atoms were held. One formula unit was then put on top, in the lowest place that the potential found, as a model of a rough surface. A search with that potential then led to a lower form of its top, which DFT confirmed and relaxed. For this record DFT relaxed all but the 54 held atoms of the slab's 165 (Zr₃₃F₁₃₂), in a periodic cell of 12.59 by 12.59 Å at 75° (1.54 nm²) that is 35 Å high.", "dft": "Plane-wave PAW DFT in our DFT code, with a cutoff of 570 eV (around which the plane waves fade out), the Γ point alone, Gaussian smearing of 0.02 eV and a dipole correction. Each gas is one molecule in a box, at the same cutoff. Structures were converged on r²SCAN+rVV10's own forces, to 0.03 eV/Å unless a doubt says otherwise, by our optimiser, in which a learned potential only chooses the next point. Each energy is then a single point with a search for lower electronic states, magnetic ones included. The values in HSE06-D3(BJ), rev-vdW-DF2, RPBE and ωB97M-V are such single points on r²SCAN+rVV10's structures, and not those methods' own minima or saddles. RPBE has no dispersion term, so can put a state that dispersion binds, as it does a large adsorbed molecule, far too high.", "search": "Each changed surface was searched with the potential PET-MAD-S 1.6, learned from r²SCAN without spin, with D3(BJ) added, in 336 to 480 relaxations from random starts, short hot dynamics, ligands placed anew and hops of anions. Only forms in which every ligand is whole and bonded to the reacting atom, and no other metal atom has moved by over 1.6 Å, were counted. Those counts include a deeper search, from new starts and with more moves of anions, for the surface without its Zr atom and 4 F. The vacancy was also searched without the limit on moves, which gained 0.1 eV at most. More starts were then made from these states' forms and their relatives' (with other ligands, or more or fewer, on this slab or a like one), and most were first relaxed and ranked with a second learned potential. Such a start led DFT to the given form of [the starting surface]. This record's counts and times leave out that ranking, and the starts that weren't kept. Molecules' shapes and spins were searched with the learned potential OrbMol-v2. DFT relaxed the lowest one or few of each, and its own lowest is given. A lower form may exist.", "crystal": "The bulk crystal is ZrF₄ in the space group C2/c, relaxed in r²SCAN+rVV10, with a 3×3×4 mesh of k-points."}, "known_errors": ["This sort of step hasn't been checked against measurements on surfaces.", "A search with twice the effort and another seed led DFT to a form of one of the changed surfaces over 0.1 eV lower in 11 of 46 repeated cases (by up to 1.33 eV). Those repeats were made without any deeper search. On halides, slabs with 1.5 to 2.1 times the atoms changed 12 cases' energies by 0.076 eV on average (2.1% of their mean size), and by at most 0.22. VASP, on the same structures and where it found the same total moments, changed 26 cases' energies by 0.035 eV on average (1.3% of their mean size), and by at most 0.18. A finer k-mesh changed 24 cases' energies by 0.007 eV on average (0.2% of their mean size), and by at most 0.08.", "With two or more ligands on the atom, one search alone can miss a far lower form. ", "Molecules and crystals passed our check of the changes between like cases, against measured or tabulated enthalpies, which include the vibrations that these energies lack. r²SCAN+rVV10's mean errors, with their shares of the enthalpies' mean size, were 0.17 eV (5%) for 19 sublimations of halides, 0.10 eV (9%) for 13 gaseous dimers and adducts, 0.31 eV (33%) for 9 gas reactions that each exchange two to four F for Cl (half of it from InF₃ alone) and 0.33 eV (35%) for 4 reactions that form gaseous acetylacetonates. In the first two groups its values mostly lie above the enthalpies. On r²SCAN+rVV10's structures the four shares were 4, 8, 50 and 52% in HSE06-D3(BJ); 11, 10, 39 and 46% in rev-vdW-DF2; 43, 42, 41 and 53% in RPBE; 4, 5, 35 and 24% in ωB97M-V.", "Energies are electronic ones, extrapolated to no smearing, with no zero-point, thermal or entropy terms and no spin–orbit coupling. They hold for this slab and coverage, and the slab's size wasn't varied for this case.", "These are differences between minima. No barrier was calculated, nor any decomposition of the ligands, and each gas is the one written molecule, though some would condense or form larger ones."], "values": [{"quantity": "energy to take up the last ligand", "definition": "[the starting surface] + N₂H₄ → [the surface with 1 N₂H₄ on its Zr atom]", "eV": {"r²SCAN+rVV10": -2.25, "HSE06-D3(BJ)": -2.24, "rev-vdW-DF2": -2.13, "RPBE": -1.66, "ωB97M-V": -2.16}, "agreement": "The 4 methods with dispersion agree on the sign, and span 0.12 eV, or 5% of r²SCAN+rVV10's value. RPBE, without dispersion, has the same sign as r²SCAN+rVV10."}, {"quantity": "energy for the atom to leave with its ligands", "definition": "[the surface with 1 N₂H₄ on its Zr atom] → [the surface without its Zr atom and 4 F] + ZrF₄(N₂H₄)", "eV": {"r²SCAN+rVV10": 3.23, "HSE06-D3(BJ)": 2.75, "rev-vdW-DF2": 2.37, "RPBE": 0.13, "ωB97M-V": 3.19}, "agreement": "The 4 methods with dispersion agree on the sign, and span 0.86 eV, or 27% of r²SCAN+rVV10's value. RPBE, without dispersion, has the same sign as r²SCAN+rVV10."}, {"quantity": "energy for the atom to leave as its plain halide", "definition": "[the starting surface] → [the surface without its Zr atom and 4 F] + ZrF₄", "eV": {"r²SCAN+rVV10": 2.1, "HSE06-D3(BJ)": 1.54, "rev-vdW-DF2": 1.21, "RPBE": -0.87, "ωB97M-V": 2.12}, "agreement": "The 4 methods with dispersion agree on the sign, and span 0.91 eV, or 43% of r²SCAN+rVV10's value. RPBE, without dispersion, has the opposite sign to r²SCAN+rVV10."}, {"quantity": "energy of the whole removal from this site", "definition": "[the starting surface] + N₂H₄ → [the surface without its Zr atom and 4 F] + ZrF₄(N₂H₄)", "eV": {"r²SCAN+rVV10": 0.99, "HSE06-D3(BJ)": 0.51, "rev-vdW-DF2": 0.24, "RPBE": -1.53, "ωB97M-V": 1.03}, "agreement": "The 4 methods with dispersion agree on the sign, and span 0.79 eV, or 80% of r²SCAN+rVV10's value. RPBE, without dispersion, has the opposite sign to r²SCAN+rVV10."}, {"quantity": "energy of the whole removal from the bulk crystal", "definition": "[one Zr atom's share of the bulk crystal] + N₂H₄ → ZrF₄(N₂H₄)", "eV": {"r²SCAN+rVV10": 1.48, "HSE06-D3(BJ)": 1.26, "rev-vdW-DF2": 0.92, "RPBE": -0.28, "ωB97M-V": 1.54}, "agreement": "The 4 methods with dispersion agree on the sign, and span 0.62 eV, or 42% of r²SCAN+rVV10's value. RPBE, without dispersion, has the opposite sign to r²SCAN+rVV10."}], "notes": ["HSE06-D3(BJ), rev-vdW-DF2 and above all RPBE put the prepared surface below the rebuilt one, which shifts their values wherever only one side is rebuilt.", "With 1 N₂H₄, 1 of the surface's own F has gone to a new site, and that state's energy includes this, on which the methods can differ much."], "states": {"about": "All of these are r²SCAN+rVV10's, unless a key names another method. An atom's number is its place in the cell, and a bonded neighbour is any atom within about 1.3 times the sum of the covalent radii. A slab's gap and edges are those of the whole thin slab at its k-points, surface states and underside included, so they aren't the material's own. Where a molecule has no bound empty level, its LUMO is a state of its box. The dipole is the whole cell's, and is positive where its positive end is on top. Numbers differ from state to state. Positions are those of the reacting atom, its ligands and their bonded neighbours, or of the atoms around a vacancy, with the vacuum along +z.", "each": [{"state": "the starting surface", "formula": "Zr₃₃F₁₃₂", "other_starts_relaxed_by_dft_lie_higher_by_eV": [0.06], "bonded_neighbours_Å": {"Zr161": "F164 1.88, F146 2.00, F165 2.04, F162 2.07, F141 2.07, F163 2.08"}, "bonds_that_tie_it_to_the_surface_Å": {"Zr161": [2.0, 2.04, 2.07, 2.07, 2.08]}, "bader_charges_e": {"Zr161": 2.88}, "gap_eV": {"r²SCAN+rVV10": 5.35, "HSE06-D3(BJ)": 6.89}, "band_edges_from_the_vacuum_eV": {"r²SCAN+rVV10": {"highest_filled": -10.2, "lowest_empty": -4.84}, "HSE06-D3(BJ)": {"highest_filled": -11.37, "lowest_empty": -4.48}}, "dipole_e_Å": 0.36, "positions_Å": "F141 9.02 8.54 17.37; F146 10.94 7.50 18.76; Zr161 9.47 8.69 19.39; F162 7.69 9.72 19.18; F163 10.50 10.39 18.79; F164 9.75 8.88 21.24; F165 8.31 7.00 19.41"}, {"state": "the surface with 1 N₂H₄ on its Zr atom", "formula": "Zr₃₃N₂H₄F₁₃₂", "other_starts_relaxed_by_dft_lie_higher_by_eV": [0.38, 0.59, 0.69], "bonded_neighbours_Å": {"Zr161": "F164 1.91, F162 2.01, F146 2.06, F165 2.07, F141 2.10, N166 2.27, N167 2.31"}, "bonds_that_tie_it_to_the_surface_Å": {"Zr161": [2.01, 2.06, 2.07, 2.1]}, "ligands'_bonds_to_metal_atoms_Å": ["N₂H₄: N166–Zr161 2.27, N167–Zr161 2.31"], "rise_from_its_starting_place_Å": 0.35, "bader_charges_e": {"Zr161": 2.79, "N166": -0.81, "sum over the ligands": 0.26}, "gap_eV": {"r²SCAN+rVV10": 4.59, "HSE06-D3(BJ)": 5.8}, "band_edges_from_the_vacuum_eV": {"r²SCAN+rVV10": {"highest_filled": -8.33, "lowest_empty": -3.74}, "HSE06-D3(BJ)": {"highest_filled": -9.18, "lowest_empty": -3.37}}, "dipole_e_Å": 1.29, "positions_Å": "F141 7.77 9.54 18.96; F146 10.58 7.58 18.31; Zr161 9.47 8.57 19.74; F162 10.23 10.19 18.83; F164 8.97 9.02 21.53; F165 8.21 6.97 19.39; N166 11.47 8.37 20.80; N167 10.79 7.09 20.91; H168 11.64 8.79 21.70; H169 12.32 8.25 20.24; H170 10.61 6.85 21.88; H171 11.32 6.35 20.45"}, {"state": "N₂H₄", "formula": "N₂H₄", "other_starts_relaxed_by_dft_lie_higher_by_eV": [0.12], "bader_charges_e": {"N1": -0.69}}, {"state": "the surface without its Zr atom and 4 F", "formula": "Zr₃₂F₁₂₈", "other_starts_relaxed_by_dft_lie_higher_by_eV": [0.28], "bonded_neighbours_Å": {"F141": "Zr21 1.88", "F160": "Zr23 1.87", "Zr21": "F141 1.88, F142 1.91, F114 2.12, F111 2.14, F127 2.17, F110 2.21, F128 2.25", "Zr30": "F147 1.87, F128 2.02, F117 2.04, F134 2.04, F139 2.05, F109 2.12", "Zr26": "F148 1.87, F118 2.07, F122 2.08, F120 2.08, F125 2.10, F126 2.15, F121 2.20", "Zr22": "8 F at 2.07 to 2.14"}, "gap_eV": {"r²SCAN+rVV10": 5.56, "HSE06-D3(BJ)": 7.06}, "dipole_e_Å": 0.02, "positions_Å": "Zr21 5.99 9.62 17.95; Zr22 8.85 8.41 15.14; Zr26 12.36 7.21 17.04; Zr30 7.30 5.73 17.91; F141 6.92 10.15 19.50; F160 11.33 11.30 18.92"}, {"state": "ZrF₄(N₂H₄)", "formula": "ZrN₂H₄F₄", "bonded_neighbours_Å": {"Zr1": "F4 1.91, F5 1.91, F2 1.92, F3 1.93, N6 2.45"}, "bader_charges_e": {"Zr1": 2.76, "F2": -0.71, "F3": -0.72, "F4": -0.7, "F5": -0.71, "N6": -0.77}, "homo_lumo_gap_eV": {"r²SCAN+rVV10": 5.74, "HSE06-D3(BJ)": 6.93}, "positions_Å": "Zr1 7.42 9.61 8.13; F2 8.33 10.80 6.92; F3 6.37 8.20 7.34; F4 8.38 9.23 9.74; F5 6.01 10.75 8.76; N6 9.15 8.14 7.19; N7 8.82 6.75 7.29; H8 9.99 8.29 7.73; H9 9.35 8.43 6.23; H10 9.36 6.21 6.62; H11 7.84 6.66 7.04"}, {"state": "ZrF₄", "formula": "ZrF₄", "bonded_neighbours_Å": {"Zr1": "F5 1.90, F3 1.90, F2 1.90, F4 1.90"}, "bader_charges_e": {"Zr1": 2.75, "F5": -0.69}}]}, "run_times": ["r²SCAN+rVV10 relaxation in our DFT code, with the learned potential PET-MAD choosing the steps, 10 runs (160 to 171 atoms): 61 to 262 s each on 16 vCPUs (AMD EPYC, AMD EPYC 9755, Intel Xeon).", "r²SCAN+rVV10 single point in our DFT code, with a search for lower electronic states, 10 runs (160 to 171 atoms): 142 to 423 s each on 16 vCPUs (AMD EPYC, AMD EPYC 9755, Intel Xeon, Intel Xeon 6975P-C).", "search for low forms with the learned potential PET-MAD and D3(BJ), 5 runs (160 to 171 atoms): 2,609 to 4,687 s each on 16 vCPUs (AMD EPYC, Intel Xeon).", "search for low forms with the learned potential PET-MAD and D3(BJ) (165 atoms): 3,458 s on 32 vCPUs (AMD EPYC).", "rev-vdW-DF2 single point in our DFT code, with a search for lower electronic states, 4 runs (160 to 171 atoms): 96 to 187 s each on 16 vCPUs (AMD EPYC, AMD EPYC 9755, Intel Xeon).", "RPBE single point in our DFT code, with a search for lower electronic states, 4 runs (160 to 171 atoms): 56 to 146 s each on 16 vCPUs (AMD EPYC, AMD EPYC 9755).", "HSE06-D3(BJ) single point in our DFT code, with a search for lower electronic states, 2 runs (165 to 171 atoms): 23 to 28 s each on one H100.", "ωB97M-V single point in our DFT code, with a search for lower electronic states, 2 runs (165 to 171 atoms): 79 to 85 s each on one H100.", "search for a molecule's low forms with the learned potential OrbMol-v2, 3 runs (5 to 11 atoms): 13 to 33 s each on 8 vCPUs (AMD EPYC, Intel Xeon).", "r²SCAN+rVV10 relaxation of a molecule in our DFT code, with the learned potential OrbMol-v2 choosing the steps, 4 runs (5 to 11 atoms): 17 to 35 s each on 16 vCPUs (AMD EPYC).", "r²SCAN+rVV10 single point of a molecule in our DFT code, with a search for lower electronic states, 4 runs (5 to 11 atoms): 27 to 62 s each on 8 vCPUs (AMD EPYC).", "rev-vdW-DF2 single point of a molecule in our DFT code, with a search for lower electronic states, 3 runs (5 to 11 atoms): 20 to 59 s each on 8 vCPUs (AMD EPYC, AMD EPYC 9755).", "RPBE single point of a molecule in our DFT code, with a search for lower electronic states, 3 runs (5 to 11 atoms): 12 to 24 s each on 8 vCPUs (AMD EPYC).", "HSE06-D3(BJ) single point of a molecule in our DFT code, with a search for lower electronic states (6 atoms): 21 s on 8 vCPUs (AMD EPYC).", "ωB97M-V single point of a molecule in our DFT code, with a search for lower electronic states (6 atoms): 74 s on 8 vCPUs (AMD EPYC).", "HSE06-D3(BJ) single point in our DFT code, with a search for lower electronic states, 2 runs (160 atoms): 21 to 22 s each on one H200.", "ωB97M-V single point in our DFT code, with a search for lower electronic states, 2 runs (160 atoms): 59 to 61 s each on one H200.", "HSE06-D3(BJ) single point of a molecule in our DFT code, with a search for lower electronic states (11 atoms): 11 s on one H100.", "ωB97M-V single point of a molecule in our DFT code, with a search for lower electronic states (11 atoms): 16 s on one H100.", "HSE06-D3(BJ) single point of a molecule in our DFT code, with a search for lower electronic states (5 atoms): 12 s on one H200.", "ωB97M-V single point of a molecule in our DFT code, with a search for lower electronic states (5 atoms): 14 s on one H200.", "r²SCAN+rVV10 single point of the bulk crystal in our DFT code, with a search for lower electronic states (30 atoms): 18 s on 16 vCPUs (AMD EPYC).", "rev-vdW-DF2 single point of the bulk crystal in our DFT code, with a search for lower electronic states (30 atoms): 11 s on 16 vCPUs (AMD EPYC).", "RPBE single point of the bulk crystal in our DFT code, with a search for lower electronic states (30 atoms): 10 s on 16 vCPUs (AMD EPYC).", "HSE06-D3(BJ) single point of the bulk crystal in our DFT code, with a search for lower electronic states (30 atoms): 23 s on one H200.", "ωB97M-V single point of the bulk crystal in our DFT code, with a search for lower electronic states (30 atoms): 36 s on one H200."]}